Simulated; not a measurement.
{"formula": "CaIn2SnCl6", "space_group": "R3", "property": "relaxed structure and formation energy", "method": {"name": "r²SCAN+rVV10", "program": "dft"}, "notes": ["A learned potential took the relaxation's first steps, and DFT finished it. No distortion of lower symmetry was looked for, except any that an order of spins or orbitals brings, so the crystal may be unstable against one.", "The values with spin–orbit coupling rest on a further run, with no atom moved. All the others leave it out.", "The hull is built from a list of measured and predicted phases of these elements, in the same method. Most of those were relaxed by a learned potential and then loosely by DFT, which in a few left the potential's cell as it was.", "A label such as In1 counts that element's sites, in the structure's order.", "The formation energy is relative to fcc Ca, fcc In, grey Sn and Cl₂ molecules.", "Our list of phases has no other structure of this formula, so none was compared.", "The gap of a halide in r²SCAN+rVV10 is typically 25 to 35% too narrow, by our tests."], "values": {"formation_energy_eV_per_atom": -1.559, "energy_above_hull_meV_per_atom": 73, "cohesive_energy_eV_per_atom": 3.44, "band_gap_eV": 3.15, "gap_is_direct": true, "least_direct_gap_eV": 3.15, "density_g_per_cm3": 3.39, "volume_Å3_per_atom": 29.43, "magnetic_order": "none", "formation_energy_with_spin_orbit_eV_per_atom": -1.553, "band_gap_with_spin_orbit_eV": 3.12, "least_direct_gap_with_spin_orbit_eV": 3.12, "dimensions_of_bonding": 3, "is_polar": true, "nearest_neighbours_Å": {"Ca–Cl": 2.72, "Sn–Cl": 2.77, "In–Cl": 3.04}, "neighbours": {"Ca": "6 Cl (3 at 2.72 and 3 at 2.74 Å) [CaCl₆ octahedron, angles 81 to 102°]", "In1": "6 Cl (3 at 3.04 and 3 at 3.29 Å)", "In2": "6 Cl (3 at 3.15 and 3 at 3.24 Å)", "Sn": "6 Cl (3 at 2.77 and 3 at 2.87 Å) [SnCl₆ octahedron, angles 81 to 109°]", "Cl1": "1 Ca at 2.74 Å, 1 Sn at 2.77 Å and 2 In at 3.24 and 3.29 Å", "Cl2": "1 Ca at 2.72 Å, 1 Sn at 2.87 Å and 2 In at 3.04 and 3.15 Å"}, "lowest_mixture_of_other_formulas": [{"formula": "InCl3", "space_group": "C2/m", "share_of_atoms": 0.333, "formation_energy_eV_per_atom": -1.461, "structure_is_by_analogy": true}, {"formula": "CaCl2", "space_group": "Pbca", "share_of_atoms": 0.3, "formation_energy_eV_per_atom": -2.808, "structure_is_by_analogy": true}, {"formula": "In7Cl9", "space_group": "Pa-3", "share_of_atoms": 0.267, "formation_energy_eV_per_atom": -1.137, "structure_is_from": "the Materials Project"}, {"formula": "Sn", "share_of_atoms": 0.1}], "energy_above_that_mixture_meV_per_atom": 73}, "structure": {"cell": {"a": 7.736, "c": 17.038}, "sites": [["Ca", "3a", 0, 0, 0], ["In", "3a", 0, 0, 0.2366], ["In", "3a", 0, 0, 0.7373], ["Sn", "3a", 0, 0, 0.4959], ["Cl", "9b", 0.0222, 0.5907, 0.2631], ["Cl", "9b", 0.0521, 0.4234, 0.7716]], "relaxed_in": "r²SCAN+rVV10", "before_relaxation": {"source": "a calculated one from the Alexandria database", "space_group": "R3", "cell": {"a": 7.661, "c": 19.052}, "sites": [["Ca", "3a", 0, 0, 0], ["In", "3a", 0, 0, 0.2168], ["In", "3a", 0, 0, 0.7148], ["Sn", "3a", 0, 0, 0.4992], ["Cl", "9b", 0.0107, 0.587, 0.26], ["Cl", "9b", 0.0258, 0.4199, 0.7582]]}}, "notes_on_the_results": {"notes": ["Through its 6 Cl, Ca shares a face with 1 In, edges with 3 In, and corners with 3 In and 6 Sn. Through its 6 Cl, In1 shares a face with 1 Ca, edges with 3 Sn, and corners with 3 Ca and 6 In (In–Cl–In 109 to 117°). Through its 6 Cl, In2 shares a face with 1 Sn, edges with 3 Ca, and corners with 6 In (In–Cl–In 109 to 117°) and 3 Sn. Through its 6 Cl, Sn shares a face with 1 In, edges with 3 In, and corners with 6 Ca and 3 In.", "The CaCl₂ in the mixture lies 10 meV per atom below a measured form, which is in space group Pnnm (COD 1011280).", "No moments survive from a start with parallel spins.", "The band gap is direct, at the zone-boundary point k = (0, 0, 1.5). Here k is in the reciprocal axes of the conventional cell."], "on_the_method": {"known_error": "On compounds with a large volume per atom in our tests, it missed measured formation enthalpies by 0.06 eV per atom and volumes by 1.7% on average. Its competing phases and elements may have used any of our builds. Put on one zero, their energies agreed within 0.13 meV per atom in nine of ten, but about one magnetic run in fifty ended in another state."}}, "run_times": {"relaxation_and_ground_state": ["The learned potential PET-MAD, first guess at the structure, which DFT may not use (10 atoms): 14 s on 4 vCPUs (AMD EPYC).", "r²SCAN+rVV10 single point, 2 runs (10 atoms, 3×3×3 k-mesh): 9 s and 18 s (spin-polarised) on 4 vCPUs (Intel Xeon).", "r²SCAN+rVV10 relaxation (10 atoms, 3×3×3 k-mesh, 9 steps): 28 s on 4 vCPUs (Intel Xeon).", "r²SCAN+rVV10 relaxation, 2 runs (10 atoms, 2 steps): 5 s (50 k-points) and 9 s (5×5×5 k-mesh) on 16 vCPUs (Intel Xeon).", "r²SCAN+rVV10 single point with band energies (10 atoms, 50 k-points, bands at 48 k-points): 8 s on 16 vCPUs (Intel Xeon).", "r²SCAN+rVV10 single point with band energies (10 atoms, 50 k-points, bands at 3 k-points): 12 s on 4 vCPUs (Intel Xeon).", "r²SCAN+rVV10+SOC single point with band energies (10 atoms, 3×3×3 k-mesh, bands at 8 k-points): 9 s on 16 vCPUs (Intel Xeon).", "Together these used 14 vCPU-minutes."]}}